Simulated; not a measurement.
{"material": "amorphous SiO₂/largely crystalline HfO₂ with an oxide layer of 75% Pb and 25% Cs", "family": "dipole layers between amorphous silica and largely crystalline hafnia", "design": {"dopant": "Cs", "codopant": "Pb", "share": 75}, "added_cations_1e14_per_cm2": {"Cs": 1.81, "Pb": 5.44}, "method": "Learned potentials made this structure. NEP89 quenched the two films, and PET-MAD relaxed them, and then, with every mass set to 25 u, melted the middle of the stack at 5000 K, held it at 3200 K for 4.5 ps, cooled it to 1400 K in 9 ps and then to 100 K, and relaxed it. r²SCAN at 500 eV (PAW, Γ point, dipole correction) then relaxed it for up to 12 steps, towards 0.12 eV/Å. Atoms tagged 0 stayed where the potentials put them, and those tagged 2 moved as one body. The undoped stacks' and crystalline oxides' values were calculated beforehand in the DFT code, with the same PAW files. A threshold shift is the vacuum step of a blank, which is the same stack with a layer of HfO₂, less this stack's.", "check_against_measurements": "This method missed its check: for six elements, differences between mean shifts were 0.32 V off, where 0.25 was allowed and predicting no change gives 0.44. That supports a large change's direction, and not its size. The other quantities are unchecked. No measured shift was compared for Cs. No measured shift was compared for Pb.", "limits": "There is no silicon channel, gate metal or fixed charge, and the layer was put at the interface by hand. The potentials have no explicit long-range electrostatics. PET-MAD's energies favour large dipoles more than r²SCAN's do, so it probably exaggerates differences between layers. The slab's free faces can set its gap. The melt's height is fixed by an assumed volume for each oxide, which the added thickness mostly repeats.", "note": "This is one small glass. Its step scatters from glass to glass by 0.6 to 1.2 V, depending on the layer, so only the mean of many is a prediction. A state's shares are as the DFT code divides it among the atoms, and another division would give other shares.", "zero_of_the_shifts": "The blank only adds HfO₂ to HfO₂, which should shift nothing, yet its vacuum step lies 0.26 ± 0.05 V from that of the stack with no layer, for an unknown cause. So the zero of these shifts is unsure by about that much, and those from the blank were mostly more negative than the measured ones.", "threshold_shift_of_all_cells_V": {"mean": -1.32, "standard_error": 0.08, "cells": 127, "mean_from_the_stack_with_no_layer": -1.052}, "r2SCAN": {"vacuum_step_hafnia_less_silica_eV": 0.576, "slab_gap_eV": 3.572, "highest_filled_state_shares": {"O": 0.74, "Si": 0.02, "Hf": 0.02, "Cs": 0.0, "Pb": 0.21}, "lowest_empty_state_shares": {"O": 0.42, "Si": 0.04, "Hf": 0.04, "Cs": 0.01, "Pb": 0.49}, "threshold_shift_V": -1.03, "largest_force_left_eV_per_angstrom": 0.112, "dopants": {"Cs": {"effective_coordination_number": 6.42, "oxygen_bond_angstrom": 3.099, "share_of_its_oxygens_on_Si": 0.69, "share_of_its_oxygens_on_Hf": 0.38}, "Pb": {"effective_coordination_number": 3.41, "oxygen_bond_angstrom": 2.309, "share_of_its_oxygens_on_Si": 0.32, "share_of_its_oxygens_on_Hf": 0.79}}, "Si_O_Si_bridges": 45, "oxygens_on_one_Si": 6, "O_O_bonds": 0}, "structure_from_the_learned_potentials": {"cell_angstrom": [10.5, 10.5, 30.0], "elements": "O O Si Si Si O O O Si O O Si O O Si O Si O Si Si O O O O O Si O Si O O O O Si O Si Si O O Si O O O O Si O O O O O O Si O O Si O O O O O O Si O Si O Si Si O O O Si Si O O O O O O O Hf O O Hf O Hf O Hf Hf O Hf O Hf Hf O O Hf O O O Hf O O O O O O Hf O O Hf O O Hf O O Hf O Hf O Hf O Hf Hf Hf O Hf O Hf O O O Hf O O O O O O O O O Hf O O Hf Cs Pb Cs Pb Pb O Pb O Pb O O Pb O O O", "tags": "111000111001100110111010000111100000001000100111101011110011111010111000221111211121221112211211222122211221112111112111122122111212121122111112111111111111111", "positions_angstrom": [[5.162, 6.409, 10.268], [9.784, 0.579, 10.742], [0.894, 5.875, 11.314], [5.177, 0.056, 6.909], [10.236, 8.836, 7.295], [8.065, 0.122, 8.608], [4.914, 3.689, 14.711], [1.804, 0.068, 10.62], [6.671, 3.122, 10.946], [1.141, 4.42, 7.688], [4.697, 5.555, 5.728], [2.083, 3.017, 11.74], [1.123, 1.868, 12.426], [2.021, 5.082, 5.324], [1.091, 3.98, 6.122], [3.389, 7.967, 13.78], [5.784, 6.451, 11.79], [6.965, 6.523, 6.872], [9.035, 9.997, 9.77], [4.815, 5.009, 9.482], [1.28, 6.202, 9.746], [5.476, 10.496, 8.472], [8.144, 6.503, 9.358], [4.266, 1.364, 6.51], [8.49, 2.088, 6.879], [3.159, 6.142, 5.854], [2.283, 10.496, 5.538], [5.463, 0.605, 9.941], [1.42, 4.459, 11.866], [1.951, 2.632, 10.168], [1.324, 6.863, 12.521], [9.384, 10.019, 6.499], [2.674, 8.983, 6.052], [4.204, 9.258, 6.629], [2.622, 1.268, 6.522], [8.585, 3.684, 6.535], [8.774, 4.814, 7.716], [2.877, 6.382, 7.441], [2.48, 1.19, 9.656], [6.706, 0.15, 6.302], [2.934, 7.616, 5.17], [1.292, 8.655, 6.884], [1.219, 7.798, 15.113], [8.154, 0.487, 7.03], [1.854, 2.555, 5.944], [8.067, 9.144, 10.809], [3.258, 4.737, 9.319], [5.574, 9.977, 11.062], [4.925, 5.449, 12.741], [9.471, 7.399, 7.102], [4.88, 3.846, 13.13], [7.084, 4.106, 5.944], [7.3, 5.868, 11.793], [0.615, 0.433, 11.71], [6.662, 1.656, 10.296], [6.101, 7.924, 12.369], [10.009, 3.853, 5.689], [5.543, 4.683, 8.092], [2.281, 5.616, 14.865], [9.777, 5.786, 11.311], [8.354, 5.502, 10.632], [0.837, 5.934, 18.94], [2.154, 6.988, 13.984], [2.164, 1.002, 8.082], [6.809, 9.338, 11.886], [2.068, 5.464, 8.504], [3.541, 3.099, 12.487], [4.036, 1.311, 10.035], [5.344, 3.866, 10.456], [8.352, 6.4, 7.734], [6.032, 5.204, 6.618], [10.206, 9.215, 8.875], [9.341, 3.312, 23.185], [1.835, 10.172, 22.566], [9.838, 1.747, 21.256], [7.871, 4.392, 17.321], [0.25, 8.556, 20.253], [7.392, 1.702, 16.072], [3.278, 8.573, 23.015], [10.255, 5.19, 21.321], [7.188, 1.488, 18.957], [8.392, 2.502, 17.691], [9.92, 8.656, 24.83], [5.896, 3.671, 21.974], [1.866, 1.577, 24.491], [3.047, 1.536, 22.828], [5.264, 1.524, 19.05], [4.981, 5.629, 21.974], [9.386, 5.502, 18.263], [4.095, 3.354, 22.981], [8.652, 1.393, 22.981], [0.573, 0.126, 20.854], [8.014, 6.668, 19.246], [6.776, 4.728, 23.726], [5.963, 10.173, 21.968], [4.734, 3.003, 17.696], [9.732, 7.006, 22.944], [7.178, 7.719, 24.756], [5.903, 6.592, 23.805], [7.587, 9.32, 21.075], [9.846, 10.147, 22.69], [1.47, 3.528, 22.692], [1.947, 8.624, 24.645], [6.757, 1.862, 22.186], [6.307, 3.086, 12.563], [0.592, 6.899, 24.405], [1.689, 6.788, 22.706], [1.898, 1.68, 21.177], [6.368, 6.428, 20.453], [2.486, 5.078, 20.857], [1.858, 5.003, 24.714], [1.191, 1.51, 17.692], [2.413, 8.067, 17.993], [0.365, 9.933, 12.924], [0.606, 9.083, 18.18], [2.298, 2.306, 16.204], [8.685, 5.216, 22.946], [10.103, 7.544, 17.428], [0.546, 3.367, 20.692], [5.263, 5.336, 19.192], [1.029, 6.74, 20.757], [2.989, 5.149, 23.006], [0.478, 3.361, 24.386], [3.107, 5.315, 17.522], [8.348, 8.515, 23.351], [9.862, 1.396, 24.673], [3.739, 9.12, 19.282], [7.398, 6.886, 22.337], [2.946, 8.178, 20.998], [7.345, 10.309, 23.349], [3.464, 4.313, 19.22], [9.882, 5.186, 24.726], [4.565, 10.5, 17.913], [5.362, 8.364, 22.568], [5.524, 8.099, 19.483], [0.051, 5.133, 16.535], [3.908, 6.739, 24.066], [4.273, 10.496, 23.253], [4.702, 2.996, 20.379], [10.127, 2.23, 16.719], [1.57, 6.414, 16.853], [4.668, 0.179, 20.494], [2.043, 10.388, 19.257], [0.654, 10.246, 24.279], [9.08, 7.495, 14.051], [8.162, 1.506, 14.092], [5.491, 8.72, 15.47], [5.57, 5.05, 16.886], [4.437, 1.754, 15.784], [9.633, 3.639, 19.116], [2.027, 9.907, 14.509], [1.075, 10.261, 16.636], [7.667, 9.036, 18.948], [7.419, 4.645, 21.159], [7.224, 10.084, 13.245], [0.84, 3.609, 15.058], [1.813, 3.023, 19.029], [8.029, 3.892, 10.465], [10.171, 0.375, 18.886]]}, "structure_after_r2SCAN": {"cell_angstrom": [10.5, 10.5, 30.0], "elements": "O O Si Si Si O O O Si O O Si O O Si O Si O Si Si O O O O O Si O Si O O O O Si O Si Si O O Si O O O O Si O O O O O O Si O O Si O O O O O O Si O Si O Si Si O O O Si Si O O O O O O O Hf O O Hf O Hf O Hf Hf O Hf O Hf Hf O O Hf O O O Hf O O O O O O Hf O O Hf O O Hf O O Hf O Hf O Hf O Hf Hf Hf O Hf O Hf O O O Hf O O O O O O O O O Hf O O Hf Cs Pb Cs Pb Pb O Pb O Pb O O Pb O O O", "tags": "111000111001100110111010000111100000001000100111101011110011111010111000221111211121221112211211222122211221112111112111122122111212121122111112111111111111111", "positions_angstrom": [[5.142, 6.489, 10.174], [9.8, 0.618, 10.678], [0.848, 5.939, 11.233], [5.177, 0.056, 6.909], [10.236, 8.836, 7.295], [8.065, 0.122, 8.608], [4.8, 3.808, 14.591], [1.838, 0.108, 10.604], [6.674, 3.176, 10.928], [1.141, 4.42, 7.688], [4.697, 5.555, 5.728], [2.032, 3.076, 11.661], [1.108, 1.911, 12.358], [2.021, 5.082, 5.324], [1.091, 3.98, 6.122], [3.399, 7.785, 13.846], [5.728, 6.536, 11.714], [6.965, 6.523, 6.872], [9.041, 10.008, 9.764], [4.808, 5.058, 9.465], [1.221, 6.232, 9.661], [5.476, 10.496, 8.472], [8.117, 6.533, 9.336], [4.266, 1.364, 6.51], [8.49, 2.088, 6.879], [3.159, 6.142, 5.854], [2.283, 10.496, 5.538], [5.466, 0.685, 9.909], [1.324, 4.498, 11.759], [1.913, 2.67, 10.094], [1.363, 6.974, 12.332], [9.384, 10.019, 6.499], [2.674, 8.983, 6.052], [4.204, 9.258, 6.629], [2.622, 1.268, 6.522], [8.585, 3.684, 6.535], [8.774, 4.814, 7.716], [2.877, 6.382, 7.441], [2.49, 1.234, 9.642], [6.706, 0.15, 6.302], [2.934, 7.616, 5.17], [1.292, 8.655, 6.884], [1.04, 7.823, 14.891], [8.154, 0.487, 7.03], [1.854, 2.555, 5.944], [8.052, 9.167, 10.777], [3.25, 4.762, 9.336], [5.564, 10.09, 11.052], [4.857, 5.52, 12.616], [9.471, 7.399, 7.102], [4.826, 3.929, 13.016], [7.084, 4.106, 5.944], [7.238, 5.941, 11.746], [0.619, 0.47, 11.661], [6.67, 1.739, 10.217], [6.029, 8.005, 12.281], [10.009, 3.853, 5.689], [5.543, 4.683, 8.092], [1.888, 5.548, 14.651], [9.734, 5.886, 11.293], [8.322, 5.558, 10.629], [0.22, 6.06, 18.556], [2.054, 6.964, 13.862], [2.164, 1.002, 8.082], [6.79, 9.398, 11.842], [2.068, 5.464, 8.504], [3.498, 3.176, 12.364], [4.049, 1.414, 9.964], [5.36, 3.937, 10.438], [8.352, 6.4, 7.734], [6.032, 5.204, 6.618], [10.206, 9.215, 8.875], [8.75, 3.457, 22.775], [1.244, 10.318, 22.156], [9.267, 1.896, 20.855], [7.332, 4.325, 17.012], [-0.383, 8.72, 19.83], [6.982, 1.507, 15.937], [2.687, 8.718, 22.604], [9.662, 5.339, 20.916], [6.602, 1.524, 18.721], [7.939, 2.462, 17.517], [9.328, 8.801, 24.419], [5.324, 3.817, 21.597], [1.275, 1.723, 24.081], [2.456, 1.681, 22.418], [4.688, 1.632, 18.698], [4.385, 5.783, 21.572], [8.787, 5.581, 17.843], [3.504, 3.5, 22.57], [8.061, 1.538, 22.57], [-0.02, 0.288, 20.449], [7.393, 6.77, 18.791], [6.185, 4.874, 23.315], [5.364, 10.33, 21.582], [4.207, 3.12, 17.364], [9.141, 7.151, 22.534], [6.587, 7.864, 24.346], [5.312, 6.738, 23.394], [6.957, 9.384, 20.699], [9.255, 10.293, 22.279], [0.879, 3.673, 22.281], [1.356, 8.769, 24.234], [6.16, 2.003, 21.792], [6.261, 3.141, 12.524], [0.001, 7.044, 23.994], [1.098, 6.933, 22.296], [1.325, 1.823, 20.754], [5.786, 6.598, 20.073], [1.873, 5.202, 20.446], [1.267, 5.148, 24.304], [0.705, 1.62, 17.294], [1.757, 8.206, 17.655], [0.339, 9.951, 12.838], [-0.054, 9.206, 17.759], [1.809, 2.365, 15.79], [8.094, 5.361, 22.536], [9.452, 7.671, 17.016], [0.015, 3.529, 20.29], [4.738, 5.409, 18.888], [0.401, 6.894, 20.366], [2.398, 5.294, 22.595], [-0.113, 3.506, 23.975], [2.643, 5.479, 17.247], [7.757, 8.661, 22.941], [9.27, 1.541, 24.263], [3.129, 9.259, 18.882], [6.808, 7.026, 21.935], [2.33, 8.338, 20.578], [6.754, 10.454, 22.939], [2.94, 4.404, 18.888], [9.291, 5.332, 24.316], [3.931, 10.664, 17.506], [4.771, 8.509, 22.157], [4.912, 8.233, 19.002], [-0.497, 5.275, 16.151], [3.316, 6.884, 23.656], [3.682, 10.642, 22.842], [4.108, 3.07, 20.034], [9.615, 2.364, 16.341], [1.083, 6.477, 16.59], [4.036, 0.276, 20.1], [1.409, 10.559, 18.795], [0.062, 10.391, 23.869], [8.913, 7.603, 13.958], [8.068, 1.542, 14.134], [5.433, 8.934, 15.321], [5.125, 5.22, 16.591], [4.016, 1.866, 15.474], [9.11, 3.748, 18.762], [1.856, 9.908, 14.502], [0.418, 10.366, 16.195], [7.117, 9.168, 18.581], [6.835, 4.789, 20.759], [7.227, 10.118, 13.189], [0.334, 3.733, 14.689], [1.268, 3.16, 18.605], [8.042, 3.945, 10.475], [9.538, 0.592, 18.454]]}, "run_times": ["melt and quench of 2 cells with the learned potential PET-MAD, 64 runs (159 atoms): 3,173 to 6,071 s each on 4 vCPUs (AMD EPYC).", "r²SCAN relaxation, 127 runs (159 atoms): 117 to 1,198 s each on 16 vCPUs (AMD EPYC, Intel Xeon).", "HSE06 single point, 4 runs (159 atoms): 474 to 796 s each on 16 vCPUs (AMD EPYC, Intel Xeon)."]}